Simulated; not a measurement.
{"formula": "GaV2O6", "space_group": "Cm", "property": "magnetic ground state among collinear orders", "method": {"name": "r²SCAN+U (U = 1 eV on V)", "program": "dft", "known_error": "On oxides and halides with a U in our tests, it told rightly whether a magnet has a net moment or is an antiferromagnet in 158 of 184, missed measured ordered moments by 0.3 μB on average, and gave an order to 10 of 11 that really have none."}, "notes": ["The moments are spins alone, and a site's is that within a sphere whose radius is about 0.4 of its atom's shortest bond.", "A label such as V1 counts that element's sites, in the structure's order.", "A U can give moments to a compound with one d electron that really has none, as it does the metal SrVO₃, and VO₂, whose ions really pair."], "caution": "Some of these results are doubtful; see the notes after them.", "values": {"magnetic_order": "ferromagnetic", "kind_of_order_is_decided_in_this_method": false, "net_moment_μB_per_formula_unit": 1.0, "magnetisation_T": 0.1, "site_moments_μB": {"V1": 0.05, "V2": 0.69, "O6": -0.06}, "list_of_orders": [{"order": "parallel spins", "energy_meV_per_magnetic_atom": 0}, {"order": "spins opposed in none of the V2–V2 pairs at 3.32 Å, none at 5.14 Å and 1/3 at 6.96 Å", "energy_meV_per_magnetic_atom": 0.5}, {"order": "spins opposed in none of the V2–V2 pairs at 3.32 Å, all at 5.14 Å and all at 6.96 Å", "energy_meV_per_magnetic_atom": 2.4}, {"order": "spins opposed in none of the V2–V2 pairs at 3.32 Å, all at 5.14 Å and 2/3 at 6.96 Å", "energy_meV_per_magnetic_atom": 2.7}, {"order": "spins opposed in all of the V2–V2 pairs at 3.32 Å, half at 5.14 Å and 2/3 at 6.96 Å", "energy_meV_per_magnetic_atom": 8.3}]}, "structure": {"cell": {"a": 9.727, "b": 3.32, "c": 6.966, "beta": 95.04}, "sites": [["Ga", "2a", 0, 0, 0], ["V", "2a", 0.2427, 0, 0.6736], ["V", "2a", 0.727, 0, 0.2939], ["O", "2a", 0.091, 0, 0.765], ["O", "2a", 0.1724, 0, 0.3825], ["O", "2a", 0.3676, 0, 0.8584], ["O", "2a", 0.5891, 0, 0.0893], ["O", "2a", 0.7854, 0, 0.5844], ["O", "2a", 0.8738, 0, 0.189]], "relaxed_in": "r²SCAN+U (U = 1 eV on V)", "starting_structure": "a calculated one from the Alexandria database"}, "ground_state": {"method": "r²SCAN+U", "program": "dft", "energy_above_hull_meV_per_atom": 77}, "notes_on_the_results": {"notes": ["By their coarse meshes of k-points, the list's energies can be several meV off.", "The magnetic order is undecided, since the lowest states are too close to rank with confidence. One of them has opposed spins and no net moment, and the values are for another.", "This is the lowest state found from ten collinear starts. The list's distances and energies, per magnetic atom, are from rougher runs with fewer k-points, on the structure relaxed from parallel spins. With the full k-points, and relaxed only where that promised a gain, the best other state lies 0.5 meV per magnetic atom higher. The gap depends on the order: in r²SCAN+U and on the same k-points, another state, with opposed spins and no net moment, has a gap that is 0.08 eV wider. The list leaves out further states, from +4.4 up. The atoms that count as magnetic here are half of the V.", "The electrons with a U may settle in several states, and this is the lowest that a search found in this cell."]}}